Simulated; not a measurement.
{"formula": "VMn6Ga3", "space_group": "P2_1/m", "property": "relaxed structure and formation energy", "method": {"name": "r²SCAN", "program": "dft", "known_error": "On magnetic metals in our tests, it missed measured formation enthalpies by 0.08 eV per atom and volumes by 2% on average. Its competing phases and elements may have used any of our builds. Put on one zero, their energies agreed within 0.13 meV per atom in nine of ten, but about one magnetic run in fifty ended in another state."}, "notes": ["A learned potential took the relaxation's first steps, and DFT finished it. No distortion of lower symmetry was looked for, except any that an order of spins or orbitals brings, so the crystal may be unstable against one.", "The hull is built from a list of measured and predicted phases of these elements, in the same method. Most of those were relaxed by a learned potential and then loosely by DFT, which in a few left the potential's cell as it was.", "In our tests the cohesive energies of 22 transition metals missed by 0.4 eV per atom on average, and a compound carries its elements' errors in proportion.", "The states at the Fermi level are averaged over about 0.1 eV.", "A label such as Mn1 counts that element's sites, in the structure's order.", "The formation energy is relative to bcc V, antiferromagnetic δ-Mn (lower in r²SCAN than its usual form) and α-Ga.", "Our list of phases has no other structure of this formula, so none was compared.", "r²SCAN can give a metal moments that are too large, or that the real one lacks, and can choose the wrong order.", "r²SCAN's large moments on Mn made several metals' volumes over 5% too large in our tests."], "values": {"formation_energy_eV_per_atom": -0.193, "energy_above_hull_meV_per_atom": 47, "cohesive_energy_eV_per_atom": 3.45, "band_gap_eV": 0.0, "states_at_fermi_level_per_eV_per_atom": 0.52, "unenhanced_sommerfeld_coefficient_mJ_per_K2_per_mol_of_atoms": 1.23, "density_g_per_cm3": 6.81, "volume_Å3_per_atom": 14.39, "magnetic_order": "ferrimagnetic", "kind_of_order_is_decided_in_this_method": true, "net_moment_μB_per_formula_unit": 11.33, "dimensions_of_bonding": 3, "is_polar": false, "nearest_neighbours_Å": {"V–Mn": 2.58, "Mn–Ga": 2.59, "Mn–Mn": 2.63}, "neighbours": {"V": "10 Mn (8 at 2.58 to 2.66 and 2 at 3.17 Å), 2 Ga at 2.89 and 2.93 Å and 2 V at 3.11 Å", "Mn1 and Mn4": "3 V at 2.62 to 2.66 Å, 5 Mn at 2.63 to 3.04 Å and 4 Ga at 2.63 to 2.76 Å", "Mn2": "1 V at 2.59 Å, 5 Ga (2 at 2.63, 2 at 2.66 and 1 at 2.69 Å) and 6 Mn at 2.66 to 3.04 Å", "Mn3": "7 Ga at 2.68 to 2.74 Å and 5 Mn at 2.72 to 2.98 Å", "Mn5": "8 Mn at 2.63 to 2.72 Å, 4 Ga (1 at 2.87, 1 at 2.95 and 2 at 2.99 Å) and 2 V at 3.17 Å", "Mn6": "1 V at 2.58 Å, 4 Ga (1 at 2.59, 1 at 2.60 and 2 at 2.63 Å) and 7 Mn at 2.66 to 3.02 Å", "Ga1": "11 Mn at 2.60 to 2.99 Å and 1 Ga at 3.05 Å", "Ga2": "9 Mn at 2.63 to 2.95 Å, 1 V at 2.93 Å and 2 Ga at 3.03 Å", "Ga3": "8 Mn at 2.59 to 2.69 Å, 1 V at 2.89 Å and 3 Ga (2 at 3.03 and 1 at 3.05 Å)"}, "lowest_mixture_of_other_formulas": [{"formula": "Mn3Ga", "space_group": "I4/mmm", "share_of_atoms": 0.4, "formation_energy_eV_per_atom": -0.172, "structure_is_from": "the Materials Project"}, {"formula": "Mn2VGa", "space_group": "Fm-3m", "share_of_atoms": 0.4, "formation_energy_eV_per_atom": -0.311, "structure_is_from": "the Materials Project"}, {"formula": "MnGa", "space_group": "P4/mmm", "share_of_atoms": 0.2, "formation_energy_eV_per_atom": -0.236, "structure_is_from": "the Materials Project"}], "energy_above_that_mixture_meV_per_atom": 47}, "structure": {"cell": {"a": 7.355, "b": 4.419, "c": 9.349, "beta": 108.7}, "sites": [["V", "2e", 0.0496, 0.25, 0.4013], ["Mn", "2e", 0.1424, 0.25, 0.7005], ["Mn", "2e", 0.3456, 0.25, 0.3077], ["Mn", "2e", 0.5444, 0.25, 0.9093], ["Mn", "2e", 0.7554, 0.25, 0.5081], ["Mn", "2e", 0.849, 0.25, 0.8044], ["Mn", "2e", 0.9425, 0.25, 0.1105], ["Ga", "2e", 0.2344, 0.25, 0.0111], ["Ga", "2e", 0.4467, 0.25, 0.6043], ["Ga", "2e", 0.6533, 0.25, 0.2116]], "relaxed_in": "r²SCAN", "before_relaxation": {"source": "a calculated one from the Alexandria database", "space_group": "P2_1/m", "cell": {"a": 7.024, "b": 4.244, "c": 8.982, "beta": 109.14}, "sites": [["V", "2e", 0.0529, 0.25, 0.4014], ["Mn", "2e", 0.1402, 0.25, 0.701], ["Mn", "2e", 0.3374, 0.25, 0.306], ["Mn", "2e", 0.5445, 0.25, 0.9132], ["Mn", "2e", 0.7553, 0.25, 0.5099], ["Mn", "2e", 0.8448, 0.25, 0.8048], ["Mn", "2e", 0.9481, 0.25, 0.1132], ["Ga", "2e", 0.2311, 0.25, 0.0072], ["Ga", "2e", 0.454, 0.25, 0.6105], ["Ga", "2e", 0.65, 0.25, 0.2115]]}}, "run_times": {"relaxation_and_ground_state": ["The learned potential PET-OMat, first guess at the structure, which DFT may not use (20 atoms): 15 s on 4 vCPUs (Intel Xeon).", "r²SCAN single point, with its SCF unconverged (20 atoms, 36 k-points, spin-polarised): 13 min on 4 vCPUs (Intel Xeon).", "r²SCAN single point, 4 runs (20 atoms, spin-polarised): from 97 s (168 k-points, light settings) to 3.1 min (36 k-points) on 16 vCPUs (Intel Xeon), summing to 8.2 min.", "r²SCAN relaxation, 8 runs (spin-polarised): from 65 s (20 atoms, 140 k-points, 6 steps) to 2.6 min (20 atoms, 140 k-points, 9 steps) on 16 vCPUs (Intel Xeon), summing to 15 min.", "r²SCAN single point, 68 runs (spin-polarised): from 13 s to 3.1 min (both of those: 20 atoms, 168 k-points, light settings) on 16 vCPUs (Intel Xeon), summing to 56 min.", "r²SCAN single point with band energies (20 atoms, 336 k-points, bands at 234 k-points, spin-polarised): 2.0 min on 16 vCPUs (Intel Xeon).", "Together these used 22 vCPU-hours."]}}